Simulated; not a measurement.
{"formula": "CeCmZr2O7", "space_group": "Imma", "property": "band gap", "method": {"name": "HSE06, without phonons or spin–orbit coupling", "program": "dft", "known_error": "We have no test on such magnets, and in our tests on four magnetic dioxides of actinides HSE06 missed the measured gap by 0.3 eV on average."}, "notes": ["Spin–orbit coupling, which is left out, splits a partly filled f shell, and may change this gap markedly.", "The remaining notes are on the crystal's structure and ground state.", "Nearly all the compounds of Cm from which the hull is built are copies of like elements' compounds, so a missing competing phase is likelier than usual.", "r²SCAN+U can choose the wrong magnetic order, or give one to a crystal that really has none."], "caution": "The crystal's structure or ground state is in some doubt; see the notes after the results.", "values": {"band_gap_eV": 2.93, "gap_type": "direct", "valence_top_at": "Γ", "conduction_bottom_at": "Γ", "least_direct_gap_eV": 2.93, "band_gap_with_spin_orbit_eV": null, "sizes_of_the_largest_moments_within_atomic_spheres_μB": {"Cm": 6.4, "Ce": 0.93}}, "structure": {"cell": {"a": 7.593, "b": 7.564, "c": 10.711}, "sites": [["Ce", "4a", 0, 0, 0], ["Cm", "4c", 0.25, 0.25, 0.25], ["Zr", "4b", 0, 0, 0.5], ["Zr", "4d", 0.25, 0.25, 0.75], ["O", "4e", 0, 0.25, 0.1271], ["O", "4e", 0, 0.25, 0.4155], ["O", "4e", 0, 0.25, 0.8339], ["O", "16j", 0.2079, 0.0402, 0.6257]], "relaxed_in": "r²SCAN+U (U = 1 eV on Ce)", "starting_structure": "a guess, made by putting other elements into another crystal's structure, with its cell estimated from like compounds, by learned potentials and a fit to DFT's volumes"}, "ground_state": {"method": "r²SCAN+U", "program": "dft", "energy_above_hull_meV_per_atom": 0, "band_gap_eV": 1.44, "band_gap_with_spin_orbit_eV": 1.39, "magnetic_order": "antiferromagnetic", "kind_of_order_is_decided_in_this_method": false}, "notes_on_the_results": {"notes": ["HSE06 with spin–orbit coupling isn't set up here for magnets. The change that the coupling makes in r²SCAN+U would leave a gap of 2.88 eV, but what it does to this partly filled shell there needn't hold in HSE06.", "The remaining notes are on the crystal's structure and ground state.", "The magnetic order is undecided, since the lowest states are too close to rank with confidence."]}, "run_times": {"this_property": ["HSE06 single point with band energies, with its SCF unconverged (22 atoms, 3×3×3 k-mesh, bands at 5 k-points, spin-polarised): 5.1 min on 16 vCPUs (Intel Xeon).", "HSE06 single point with band energies (22 atoms, 3×3×3 k-mesh, bands at 5 k-points, spin-polarised): 86 min on 16 vCPUs (Intel Xeon).", "Together these used 24 vCPU-hours."]}}